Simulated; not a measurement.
{"formula": "NaMoO3F", "space_group": "P2_1/m", "property": "band gap", "method": {"name": "HSE06, without phonons or spin–orbit coupling, but for the values that name the coupling", "program": "dft"}, "notes": ["HSE06's band edges were sought on its k-mesh, at points where the ground state's bands lie at or near their edges, and where its own levels pointed to a narrower gap. So a place that symmetry doesn't fix is usually taken from those bands, and is only rough.", "Coordinates of k are in the reciprocal axes of the conventional cell."], "structure": {"cell": {"a": 6.497, "b": 3.677, "c": 7.222, "beta": 110.73}, "sites": [["Na", "2e", 0.0989, 0.25, 0.2027], ["Mo", "2e", 0.3909, 0.25, 0.7807], ["O", "2e", 0.2045, 0.25, 0.547], ["O", "2e", 0.5953, 0.25, 0.1311], ["O", "2e", 0.6385, 0.25, 0.7445], ["F", "2e", 0.1331, 0.25, 0.8967]], "relaxed_in": "r²SCAN", "starting_structure": "a calculated one from the Materials Project"}, "values": {"band_gap_eV": 4.79, "gap_type": "indirect, but nearly direct", "valence_top_at": "zone-boundary point k = (0.5, 0, 0)", "conduction_bottom_at": "near k = (0.47, 0.37, −0.5)", "least_direct_gap_eV": 4.82, "least_direct_gap_at": "zone-boundary point k = (0.5, 0, 0)", "band_gap_with_spin_orbit_eV": 4.76}, "ground_state": {"method": "r²SCAN", "program": "dft", "energy_above_hull_meV_per_atom": 0, "band_gap_eV": 3.66, "magnetic_order": "none"}, "notes_on_the_results": {"notes": ["The gap with spin–orbit coupling is HSE06's, less the 0.03 eV that the coupling takes from the gap in r²SCAN on this structure."], "on_the_method": {"known_error": "In our tests on 35 oxides of early transition metals to which it gave over 4 eV, HSE06's gap was always wider than the measured one, mostly an edge of absorption, by 1.0 eV on average."}}, "run_times": {"this_property": ["HSE06 single point with band energies (12 atoms, 45 k-points, bands at 11 k-points): 13 s on 16 vCPUs (AMD EPYC).", "r²SCAN+SOC single point with band energies (12 atoms, 54 k-points, with a search for the band edges over many further k-points): 7 s on 16 vCPUs (AMD EPYC).", "Together these used 5.3 vCPU-minutes.", "Of these, the runs added for a study of the band edges with spin–orbit coupling (methods run: r²SCAN+SOC) used 1.9 vCPU-minutes.", "A calculation may also rest on runs that weren't added for it."]}}